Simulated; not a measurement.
{"formula": "Nb4GeB2As", "space_group": "P-6m2", "property": "relaxed structure and formation energy", "method": {"name": "r²SCAN", "program": "dft", "known_error": "On alloys and other crystals with few anions or none in our tests, it missed measured formation enthalpies by 0.05 eV per atom and volumes by 1.5% on average. Its competing phases and elements may have used any of our builds. Put on one zero, their energies agreed within 0.13 meV per atom in nine of ten, but about one magnetic run in fifty ended in another state."}, "notes": ["A learned potential took the relaxation's first steps, and DFT finished it. No distortion of lower symmetry was looked for, except any that an order of spins or orbitals brings, so the crystal may be unstable against one.", "The hull is built from a list of measured and predicted phases of these elements, in the same method. Most of those were relaxed by a learned potential and then loosely by DFT, which in a few left the potential's cell as it was.", "In our tests the cohesive energies of 22 transition metals missed by 0.4 eV per atom on average, and a compound carries its elements' errors in proportion.", "The states at the Fermi level are averaged over about 0.1 eV.", "A label such as Nb1 counts that element's sites, in the structure's order.", "Our list of phases has no other structure of this formula, so none was compared."], "structure": {"cell": {"a": 3.343, "c": 12.327}, "sites": [["Nb", "2g", 0, 0, 0.3534], ["Nb", "2h", "1/3", "2/3", 0.1552], ["Ge", "1a", 0, 0, 0], ["B", "2i", "2/3", "1/3", 0.2528], ["As", "1d", "1/3", "2/3", 0.5]], "relaxed_in": "r²SCAN", "before_relaxation": {"source": "a calculated one from the Open Quantum Materials Database", "space_group": "P-6m2", "cell": {"a": 3.338, "c": 12.47}, "sites": [["Nb", "2g", 0, 0, 0.3527], ["Nb", "2h", "1/3", "2/3", 0.1553], ["Ge", "1a", 0, 0, 0], ["B", "2i", "2/3", "1/3", 0.2524], ["As", "1d", "1/3", "2/3", 0.5]]}}, "values": {"formation_energy_eV_per_atom": -0.687, "energy_above_hull_meV_per_atom": 63, "cohesive_energy_eV_per_atom": 6.29, "band_gap_eV": 0.0, "states_at_fermi_level_per_eV_per_atom": 0.38, "unenhanced_sommerfeld_coefficient_mJ_per_K2_per_mol_of_atoms": 0.9, "density_g_per_cm3": 7.53, "volume_Å3_per_atom": 14.91, "magnetic_order": "none", "dimensions_of_bonding": 3, "is_polar": false, "nearest_neighbours_Å": {"Nb–B": 2.27, "Nb–As": 2.64, "Nb–Ge": 2.72}, "neighbours": {"Nb1": "3 B at 2.29 Å, 3 As at 2.64 Å and 9 Nb (3 at 3.11 and 6 at 3.34 Å) [NbB₃As₃ octahedron, angles 78 to 94°]", "Nb2": "3 B at 2.27 Å, 3 Ge at 2.72 Å and 9 Nb (3 at 3.11 and 6 at 3.34 Å)", "Ge": "6 Nb at 2.72 Å [trigonal prism]", "B": "6 Nb (3 at 2.27 and 3 at 2.29 Å)", "As": "6 Nb at 2.64 Å"}, "shortest_distances_of_other_pairs_Å": {"Ge–Ge": 3.34}, "lowest_mixture_of_other_formulas": [{"formula": "Nb5Ge3B", "space_group": "P6_3/mcm", "share_of_atoms": 0.375, "formation_energy_eV_per_atom": -0.632, "structure_is_from": "the Materials Project"}, {"formula": "NbAs", "space_group": "I4_1md", "share_of_atoms": 0.25, "formation_energy_eV_per_atom": -0.792, "structure_is_from": "the Materials Project"}, {"formula": "Nb5B6", "space_group": "Cmmm", "share_of_atoms": 0.229, "formation_energy_eV_per_atom": -0.842, "structure_is_from": "the Materials Project"}, {"formula": "Nb3B4", "space_group": "Immm", "share_of_atoms": 0.146, "formation_energy_eV_per_atom": -0.837, "structure_is_from": "the Materials Project"}], "energy_above_that_mixture_meV_per_atom": 63}, "notes_on_the_results": {"notes": ["Through its 3 As, Nb1 shares a face with 1 Nb, and corners with 12 Nb (Nb–As–Nb 78 to 137°). That count leaves out Ge and B.", "The formation energy is relative to bcc Nb, diamond Ge, α-rhombohedral B and black As (not its usual form).", "No lower state came from starting with parallel spins."]}, "run_times": {"relaxation_and_ground_state": ["The learned potential PET-MAD, first guess at the structure, which DFT may not use (8 atoms): 15 s on 4 vCPUs (AMD EPYC).", "r²SCAN single point, 5 runs (8 atoms): from 8 s (363 k-points, light settings) to 16 s (900 k-points) on 4 vCPUs (AMD EPYC), summing to 60 s.", "r²SCAN relaxation (8 atoms, 363 k-points, 6 steps): 18 s on 4 vCPUs (AMD EPYC).", "r²SCAN single point with band energies (8 atoms, 576 k-points, bands at 184 k-points): 29 s on 4 vCPUs (AMD EPYC).", "Together these used 8.1 vCPU-minutes."]}}